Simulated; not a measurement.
{"formula": "NiAl", "space_group": "Pm-3m", "property": "dilute substitutional solute", "of": {"solute": "In"}, "method": {"name": "r²SCAN supercell, relaxed in a fixed cell and corrected for its strain", "program": "dft", "known_error": "In pure non-magnetic metals, plain r²SCAN missed 22 measured heats of solution by 0.13 eV on average and up to 0.5, 32 changes of volume by 0.6 Å³ and up to 3.8, with transition metals' the worst, and 18 bindings with a vacancy by 0.07 eV and up to 0.2, and all three heats at saturation were 0.3 to 0.7 eV too high; no compound was checked."}, "notes": ["One atom of In took the place of one of Al or Ni in a supercell of 64 atoms that repeats every 9.9 Å, and the atoms were relaxed in the fixed cell. Each of two unlike sites was calculated.", "No site between the atoms was calculated. Each relaxation kept its starting symmetry, so a lower form with less would have been missed. Zero-point motion and the entropy of vibrations are left out."], "caution": "Some of these results are doubtful; see the notes after them.", "values": {"replaces": "Al", "heat_of_solution_from_its_element_eV": 0.47, "chemical_potential_of_the_replaced_atom_for_that_heat_from_its_element_eV": -1.14, "heat_of_solution_at_saturation_eV": 0.71, "change_of_volume_Å3_per_solute_atom": 7.3, "strongest_binding_with_a_neighbouring_vacancy_that_is_not_rare_at_that_chemical_potential_eV": 0.29, "that_vacancy_is_of": "Ni"}, "structure": {"cell": {"a": 2.863}, "sites": [["Ni", "1a", 0, 0, 0], ["Al", "1b", 0.5, 0.5, 0.5]], "relaxed_in": "r²SCAN", "starting_structure": "a measured one from the Crystallography Open Database"}, "ground_state": {"method": "r²SCAN", "program": "dft", "energy_above_hull_meV_per_atom": 0, "magnetic_order": "none"}, "notes_on_the_results": {"notes": ["Its heat of solution on Al is 0.47 eV, counted from tetragonal In (space group I4/mmm). That is for the growth of the host that favours the solute most, with a chemical potential, counted from the element at 0 K, of −1.14 eV for Al, in equilibrium with solid Ni₅Al₃ from the Materials Project. It would be 2.45 eV on Ni, in the growth that favours each. So those differences aren't site preferences. In a growth in which the host is poorest in Al, the In prefers the site of Al to that of Ni by 2.61 eV. In a growth in which the host is poorest in Ni, the In prefers the site of Al to that of Ni by 1.36 eV. At saturation the heat on Al is 0.71 eV, with chemical potentials, counted from the elements at 0 K, of −0.23 eV for In and −1.13 eV for Al, in equilibrium with solid NiIn from the Materials Project. The higher that is, the less dissolves.", "Relaxing moves the nearest atoms: 8 Ni by 0.09 Å outwards on average; 6 Al by 0.02 Å outwards on average. By the cell's stress and the host's bulk modulus, each atom of In would swell the crystal by 7.3 Å³, or 63% of a mean atom's volume. For the fixed cell's strain, 0.03 eV has been taken off its energy there. For so large a misfit, larger cells changed the heats by up to 0.2 eV in our tests. No moment was put on the solute.", "Its binding energy with a vacancy of Ni at 2.48 Å is 0.29 eV, so they attract. There the In, which is on Al, moves 0.15 Å towards the empty site. With other neighbours it is 0.21 eV for Al at 2.86 Å. Each is counted from the solute and the vacancy in cells of their own, with every cell corrected for its strain. A lone vacancy takes 0.83 eV on Ni and 1.60 eV on Al, in the growth for which the heat of solution is given. A kind that takes over 0.3 eV more than the cheapest is rare, and its binding doesn't count.", "The remaining notes are on the crystal's structure and ground state.", "Learned potentials relaxed some other structures of this formula and put them higher, and DFT didn't calculate them, so one may still be lower."]}, "run_times": {"this_property": ["Choice of a supercell: 3 s on 16 vCPUs (Intel Xeon).", "r²SCAN single point, 3 runs (2 atoms, 6,912 k-points): 9 to 10 s each on 4 vCPUs (Intel Xeon), summing to 28 s.", "r²SCAN single point, 12 runs: from 18 s (64 atoms, 3×3×3 k-mesh, spin-polarised) to 1.9 min (63 atoms, 6×6×6 k-mesh) on 16 vCPUs, summing to 10 min.", "r²SCAN relaxation in a fixed cell, 12 runs (3×3×3 k-mesh): from 12 s (64 atoms, 4 steps) to 66 s (63 atoms, 4 steps) on 16 vCPUs, summing to 5.8 min.", "Together these used 4.3 vCPU-hours.", "Its runs, timed or not, include those on the perfect crystal, but not any shared ones behind its elements' energies and its competing phases."]}}